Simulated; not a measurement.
{"formula": "NaBa3IrO6", "space_group": "R-3c", "property": "infrared spectrum", "method": {"name": "PBEsol+U (U = 2.5 eV on Ir), from the harmonic vibrations at Γ and the Born charges", "program": "dft", "known_error": "In our tests of r²SCAN on 200 measured infrared and Raman lines of 41 crystals, half of the frequencies were within 1.6% and nine in ten within 7%, soft ones worst, but no intensity was compared with a measurement; none of those tests was on a magnet or was in PBEsol+U."}, "notes": ["By symmetry, the optical modes are 4A1g + 10Eg, seen in Raman spectra alone; 6A2u + 11Eu, seen in infrared spectra alone; and 5A1u + 6A2g, seen in neither.", "Only a few kinds of bond are examined in naming a mode's motion, so it may also stretch others.", "The magnetic order has less symmetry than the atoms, and the modes are averaged over its domains, so any splitting that it causes is left out.", "The lines are at their harmonic, transverse frequencies. Stability away from Γ wasn't calculated. Intensities are areas, averaged over directions and for a mole of the formula as it's written. A relative one has the largest as 100, and is null where symmetry forbids the line. Brackets give the direction of the field that is absorbed. Only the main shares of the kinetic energy are given.", "The values leave out spin–orbit coupling.", "The remaining notes are on the crystal's structure and ground state.", "The magnetic orders were compared without spin–orbit coupling, which is strong on Ir, and can change which is lowest.", "r²SCAN can choose the wrong magnetic order, or give one to a crystal that really has none."], "caution": "Some of these results are doubtful; see the notes after them.", "values": {"infrared_active_lines": 17, "strongest_line_cm-1": 515, "its_intensity_km_per_mol": 1625, "total_intensity_km_per_mol": 8222, "highest_polar_longitudinal_frequency_cm-1": 579, "lines": [{"frequency_cm-1": 82, "symmetry": "Eu (⊥ c)", "relative_intensity": 0, "raman_active": false, "kinetic_energy": "Ba 97%"}, {"frequency_cm-1": 86, "symmetry": "A1g", "relative_intensity": null, "raman_active": true, "kinetic_energy": "Ba 100%"}, {"frequency_cm-1": 87, "symmetry": "A2u (∥ c)", "relative_intensity": 1, "raman_active": false, "kinetic_energy": "Ba 83%"}, {"frequency_cm-1": 91, "symmetry": "A2g", "relative_intensity": null, "raman_active": false, "kinetic_energy": "Ba 99%"}, {"frequency_cm-1": 92, "symmetry": "Eg", "relative_intensity": null, "raman_active": true, "kinetic_energy": "Ba 98%"}, {"frequency_cm-1": 106, "symmetry": "Eg", "relative_intensity": null, "raman_active": true, "kinetic_energy": "Ba 85%"}, {"frequency_cm-1": 107, "symmetry": "A1u", "relative_intensity": null, "raman_active": false, "kinetic_energy": "Ba 57%, Ir 36%"}, {"frequency_cm-1": 109, "symmetry": "Eu (⊥ c)", "relative_intensity": 3, "raman_active": false, "kinetic_energy": "Ba 49%, Ir 41%"}, {"frequency_cm-1": 120, "symmetry": "A2u (∥ c)", "relative_intensity": 11, "raman_active": false, "kinetic_energy": "Ba 58%, Ir 29%"}, {"frequency_cm-1": 125, "symmetry": "Eg", "relative_intensity": null, "raman_active": true, "kinetic_energy": "Ba 91%"}, {"frequency_cm-1": 134, "symmetry": "Eu (⊥ c)", "relative_intensity": 29, "raman_active": false, "kinetic_energy": "Ir 56%, Ba 26%, O 17%", "motion": "shifts IrO₆ groups"}, {"frequency_cm-1": 134, "symmetry": "A2g", "relative_intensity": null, "raman_active": false, "kinetic_energy": "Ba 96%"}, {"frequency_cm-1": 139, "symmetry": "A1u", "relative_intensity": null, "raman_active": false, "kinetic_energy": "Ba 43%, Ir 43%", "motion": "shifts IrO₆ groups"}, {"frequency_cm-1": 155, "symmetry": "Eu (⊥ c)", "relative_intensity": 31, "raman_active": false, "kinetic_energy": "Ba 63%, Ir 22%"}, {"frequency_cm-1": 177, "symmetry": "A2g", "relative_intensity": null, "raman_active": false, "kinetic_energy": "O 100%", "motion": "turns IrO₆ groups"}, {"frequency_cm-1": 181, "symmetry": "Eg", "relative_intensity": null, "raman_active": true, "kinetic_energy": "Na 56%, Ba 22%, O 22%"}, {"frequency_cm-1": 189, "symmetry": "Eu (⊥ c)", "relative_intensity": 0, "raman_active": false, "kinetic_energy": "Na 90%"}, {"frequency_cm-1": 199, "symmetry": "A1g", "relative_intensity": null, "raman_active": true, "kinetic_energy": "O 100%", "motion": "turns IrO₆ groups"}, {"frequency_cm-1": 218, "symmetry": "Eg", "relative_intensity": null, "raman_active": true, "kinetic_energy": "O 90%", "motion": "turns IrO₆ groups"}, {"frequency_cm-1": 232, "symmetry": "Eg", "relative_intensity": null, "raman_active": true, "kinetic_energy": "O 79%, Na 20%", "motion": "turns IrO₆ groups"}, {"frequency_cm-1": 246, "symmetry": "A2g", "relative_intensity": null, "raman_active": false, "kinetic_energy": "Na 87%"}, {"frequency_cm-1": 261, "symmetry": "A2u (∥ c)", "relative_intensity": 15, "raman_active": false, "kinetic_energy": "Na 83%"}, {"frequency_cm-1": 265, "symmetry": "A2u (∥ c)", "relative_intensity": 0, "raman_active": false, "kinetic_energy": "O 93%", "motion": "bends IrO₆ groups"}, {"frequency_cm-1": 289, "symmetry": "A1u", "relative_intensity": null, "raman_active": false, "kinetic_energy": "O 100%", "motion": "bends IrO₆ groups"}, {"frequency_cm-1": 307, "symmetry": "Eg", "relative_intensity": null, "raman_active": true, "kinetic_energy": "O 99%", "motion": "bends IrO₆ groups"}, {"frequency_cm-1": 317, "symmetry": "Eu (⊥ c)", "relative_intensity": 2, "raman_active": false, "kinetic_energy": "O 98%", "motion": "bends IrO₆ groups"}, {"frequency_cm-1": 319, "symmetry": "Eu (⊥ c)", "relative_intensity": 40, "raman_active": false, "kinetic_energy": "O 87%", "motion": "bends IrO₆ groups"}, {"frequency_cm-1": 332, "symmetry": "Eu (⊥ c)", "relative_intensity": 13, "raman_active": false, "kinetic_energy": "O 95%", "motion": "bends IrO₆ groups"}, {"frequency_cm-1": 334, "symmetry": "Eg", "relative_intensity": null, "raman_active": true, "kinetic_energy": "O 100%", "motion": "bends IrO₆ groups"}, {"frequency_cm-1": 343, "symmetry": "A2g", "relative_intensity": null, "raman_active": false, "kinetic_energy": "O 89%", "motion": "bends IrO₆ groups"}, {"frequency_cm-1": 364, "symmetry": "A2u (∥ c)", "relative_intensity": 37, "raman_active": false, "kinetic_energy": "O 85%", "motion": "bends IrO₆ groups"}, {"frequency_cm-1": 367, "symmetry": "Eu (⊥ c)", "relative_intensity": 49, "raman_active": false, "kinetic_energy": "O 88%", "motion": "bends IrO₆ groups"}, {"frequency_cm-1": 373, "symmetry": "A1g", "relative_intensity": null, "raman_active": true, "kinetic_energy": "O 100%", "motion": "bends IrO₆ groups"}, {"frequency_cm-1": 408, "symmetry": "A1u", "relative_intensity": null, "raman_active": false, "kinetic_energy": "O 89%", "motion": "bends IrO₆ groups"}, {"frequency_cm-1": 471, "symmetry": "Eu (⊥ c)", "relative_intensity": 81, "raman_active": false, "kinetic_energy": "O 88%", "motion": "stretches Ir–O antisymmetrically"}, {"frequency_cm-1": 479, "symmetry": "A2u (∥ c)", "relative_intensity": 93, "raman_active": false, "kinetic_energy": "O 88%", "motion": "stretches Ir–O antisymmetrically"}, {"frequency_cm-1": 499, "symmetry": "Eg", "relative_intensity": null, "raman_active": true, "kinetic_energy": "O 100%", "motion": "stretches Ir–O antisymmetrically"}, {"frequency_cm-1": 515, "symmetry": "A1u", "relative_intensity": null, "raman_active": false, "kinetic_energy": "O 90%", "motion": "stretches Ir–O antisymmetrically"}, {"frequency_cm-1": 515, "symmetry": "Eu (⊥ c)", "relative_intensity": 100, "raman_active": false, "kinetic_energy": "O 90%", "motion": "stretches Ir–O antisymmetrically"}, {"frequency_cm-1": 527, "symmetry": "Eg", "relative_intensity": null, "raman_active": true, "kinetic_energy": "O 99%", "motion": "stretches Ir–O antisymmetrically"}, {"frequency_cm-1": 577, "symmetry": "A2g", "relative_intensity": null, "raman_active": false, "kinetic_energy": "O 100%", "motion": "stretches Ir–O symmetrically"}, {"frequency_cm-1": 619, "symmetry": "A1g", "relative_intensity": null, "raman_active": true, "kinetic_energy": "O 100%", "motion": "stretches Ir–O symmetrically"}]}, "structure": {"cell": {"a": 10.143, "c": 11.9}, "sites": [["Na", "6a", 0, 0, 0.25], ["Ba", "18e", 0.3562, 0, 0.25], ["Ir", "6b", 0, 0, 0], ["O", "36f", 0.0169, 0.167, 0.4008]], "relaxed_in": "r²SCAN", "starting_structure": "a measured one from the Crystallography Open Database"}, "ground_state": {"method": "r²SCAN", "program": "dft", "energy_above_hull_meV_per_atom": 0, "magnetic_order": "antiferromagnetic"}, "notes_on_the_results": {"notes": ["In r²SCAN the gap is under 0.3 eV, so the crystal was relaxed again in PBEsol+U, with a U of 2.5 eV on Ir. These results are for that crystal, and the structure that is given is the one from which it began. The new cell is 2.4% smaller, and its gap on the k-mesh is 0.38 eV.", "The second strongest line, at 479 cm⁻¹, is 93% as strong as the strongest, so a small error could make them change places.", "The Born charges, as means over directions and each element's atoms, are 0.98 for Na, 2.94 for Ba, 4.35 for Ir and −2.36 for O. A line's dipole needn't follow from the mean Born charges, since their principal values run from 0.70 to 1.54 for Na, from 2.21 to 3.69 for Ba and from −3.77 to −1.51 for O.", "The remaining notes are on the crystal's structure and ground state.", "In its magnetic order, a distortion strains the crystal by up to 0.8% and shifts atoms by up to 0.05 Å, which is averaged out in the structure that is given.", "The ground state's band edges weren't searched for again with spin–orbit coupling, so its gap with that may be too wide.", "Without a U, the gap in r²SCAN of a compound with moments on an open d shell can be several times too narrow.", "By the formula's charges, its Ir has four 5d electrons, and in an octahedron spin–orbit coupling usually leaves such an ion with no moment (J = 0). So the real crystal may well have no moments on Ir, and no order of them. In our tests K₂OsBr₆ and Ba₂YIrO₆ kept their moments even with the coupling, though both are really non-magnetic (Warzanowski et al., doi:10.1103/PhysRevB.108.125120, 2023; and Hammerath et al., arXiv:1707.06027, 2017)."]}, "run_times": {"this_property": ["PBEsol+U single point, 8 runs (88 atoms, spin-polarised): from 32 s (8 k-points) to 2.9 min (4×4×4 k-mesh) on 16 vCPUs, summing to 11 min.", "PBEsol+U search for the lowest filling of the orbitals (88 atoms, 2 k-points, spin-polarised, light settings): 8.6 min on 16 vCPUs (Intel Xeon).", "PBEsol+U relaxation (88 atoms, 18 k-points, spin-polarised, 9 steps): 91 s on 16 vCPUs (AMD EPYC).", "PBEsol+U single point with band energies, 3 runs (88 atoms, 36 k-points, spin-polarised): from 3.9 min (bands at 53 k-points) to 5.8 min (bands at 30 k-points) on 16 vCPUs, summing to 14 min.", "PBEsol+U DFPT Γ-point phonons, permittivity and Born charges with their ground state (88 atoms, 36 k-points, further k-points of its own for the field's response, spin-polarised): 17 h on 16 vCPUs (Intel Xeon).", "Together these used 280 vCPU-hours."]}}